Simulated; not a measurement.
{"formula": "RbAuBr2", "space_group": "R-3m", "property": "electric field gradients and quadrupole couplings", "method": {"name": "r²SCAN+rVV10", "program": "dft", "known_error": "These runs use's own PAW data, which differ from the ground state's."}, "notes": ["The gradients are for atoms at rest. Vzz is the tensor's principal value of largest size. A coupling is the size of eQVzz/h, for the isotope's tabulated quadrupole moment Q (Stone, IAEA, INDC(NDS)-0833, 2021).", "Spin–orbit coupling is left out, which can move the gradients at and beside Au. In our tests it moved some heavy elements' by next to nothing, and Bi's in Bi₂Se₃ by over half.", "The remaining notes are on the crystal's structure and ground state.", "In our tests on compounds of Rh, Ir, Pd, Pt or Au with oxygen or a halogen, the gap in r²SCAN+rVV10 was typically 30 to 50% narrower than HSE06's, which may itself be too wide.", "With spin–orbit coupling a gap in r²SCAN+rVV10 is usually too narrow, so it needn't be nearer the real one than the gap without."], "structure": {"cell": {"a": 5.422, "c": 22.534}, "sites": [["Rb", "3a", 0, 0, 0], ["Au", "3b", 0, 0, 0.5], ["Br", "6c", 0, 0, 0.3938]], "relaxed_in": "r²SCAN+rVV10", "starting_structure": "a calculated one from the Alexandria database"}, "values": {"sites": {"Rb": {"Vzz_1e21_V_per_m2": 2.99, "asymmetry": 0.0, "isotope": "87Rb", "quadrupole_coupling_size_MHz": 9.66, "highest_NQR_line_MHz": 4.83}, "Au": {"Vzz_1e21_V_per_m2": -37.2, "asymmetry": 0.0, "Vzz_axis": "along c (towards a neighbouring Br)", "isotope": "197Au", "quadrupole_coupling_size_MHz": 492, "highest_NQR_line_MHz": 246}, "Br": {"Vzz_1e21_V_per_m2": 34.8, "asymmetry": 0.0, "isotope": "79Br", "quadrupole_coupling_size_MHz": 260, "highest_NQR_line_MHz": 130}}}, "ground_state": {"method": "r²SCAN+rVV10", "program": "dft", "energy_above_hull_meV_per_atom": 164, "magnetic_order": "none"}, "notes_on_the_results": {"notes": ["By Löwdin's projections in the DFT code, Au's d orbitals hold 9.75 electrons, and dxy + dx²−y² − (dxz + dyz)/2 − dz² is +0.24, with z along the axis of Vzz. These counts move charge from anions to cations, so they compare only between sites with like neighbours, and to about 0.03 electron. A positive imbalance makes Vzz more positive, but uneven p orbitals, which aren't counted, often outweigh it.", "The gradient at Au is less sure than the known error says. Those of linear gold(I) were 11 to 38% too small, and those of square-planar gold(III) up to 1.9 mm/s off, most of all where the measured one is near zero."]}, "run_times": {"this_property": ["r²SCAN+rVV10 single point with electric field gradients (4 atoms, 196 k-points): 18 s on 4 vCPUs (Intel Xeon).", "r²SCAN+rVV10 single point (4 atoms, 196 k-points): 12 s on 4 vCPUs (Intel Xeon).", "Together these used 2.0 vCPU-minutes."]}}